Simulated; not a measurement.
{"title": "CF₄ breaking its C–F bond, on bare amorphous Al₂O₃", "sort": "an etchant's dissociation", "process": "chemical etching, by neutral molecules or atoms in a vacuum, with no ions, light or solvent", "equation": "the surface + CF₄(g) → CF₃ (on 1 Al and 1 O) + F (on 1 Al)", "notation": "A star marks an atom that is bound to the rest of the solid, a dot a dangling bond, and (g) one molecule or atom in the gas.", "surface": "bare amorphous Al₂O₃.", "molecules": ["CF₄, carbon tetrafluoride"], "series": [{"series": "A molecule breaks one of its bonds on a bare surface (the surface: bare amorphous Al₂O₃)", "what_changes": "the etchant", "here": "CF₄"}, {"series": "A molecule breaks one of its bonds on a bare surface (the etchant: CF₄)", "what_changes": "the surface and its site", "here": "bare amorphous Al₂O₃"}], "method": {"slab": "The slab was cut from a glass that the learned potential PET-MAD-S 1.6 quenched from the melt, and that r²SCAN+rVV10 relaxed to zero stress. Its lower part is held, and carries three split water molecules. That potential placed the water, and annealed the slab, and r²SCAN+rVV10 then chose among several forms. For this record DFT relaxed all but the 52 held atoms of the slab's 99 (Al₃₆H₆O₅₇), in a periodic cell of 10.36 by 10.70 Å at 90° (1.11 nm²) that is 27.5 Å high. The cell's sides and the held atoms' places were set beforehand, with our DFT code, another plane-wave PAW code.", "dft": "Plane-wave PAW DFT in VASP 6.6.1, with a cutoff of 500 eV, the Γ point alone, Gaussian smearing of 0.01 eV and a dipole correction. Each gas is one molecule in a box, at the same cutoff. The PAW datasets are VASP's Al, C_GW_new, F_GW_new, H_GW and O_GW_new, whose projectors are applied in real space on slabs. Structures were converged on r²SCAN+rVV10's own forces, to 0.03 eV/Å unless a doubt says otherwise, by our optimiser, in which a learned potential only chooses the next point. Each energy is then a single point from a fresh start, with its total moment held at a whole number. Where a closed shell on a slab had orbitals that polarise easily, or a narrow gap, a start with opposed moments was tried too, and a triplet if that won, if the gap was narrow or, in r²SCAN+rVV10, if one atom had filled and empty levels close together. A molecule with a small gap was tried at other total moments. Other methods began from r²SCAN+rVV10's moments, and on a slab kept an open shell's total. The lowest state is given, and that search can miss a lower one. The values in HSE06-D3(BJ), rev-vdW-DF2 and RPBE are such single points on r²SCAN+rVV10's structures, and not those methods' own minima or saddles. RPBE has no dispersion term, so can put a state that dispersion binds, as it does a large adsorbed molecule, far too high. Short launches in RPBE start each run, seed its spins, and print the charges of r²SCAN+rVV10's orbitals, which they then hold still. Their energies and forces, of which VASP can warn, aren't used. HSE06's exact exchange is on VASP's coarser grid (PRECFOCK = Fast), which by an estimate puts about 1% of such cases off by 0.02 to 0.05 eV, or over 10% of a small value.", "search": "Paths were searched with the potential PET-MAD (PET-MAD-S 1.6, learned from r²SCAN without spin), with D3(BJ) added. From 16 choices of reacting atoms it relaxed 112 poses with the bonds half made, tried to climb from 17 of them to saddles, and drove the bonds from 10 other starts, and found 11 paths, repeats included. One of the lowest paths was then tried in DFT. Each saddle has a negative curvature in DFT, and was followed down on both sides. A lower path, or another reaction altogether, may exist. Any barrier between the gas and the path's start wasn't searched for in DFT. Beside those counts, a second search from 40 new starts, with another learned potential, offered DFT no further path. The lowest product was sought from poses of the whole gas, and then by 200 relaxations in another learned potential, with the fragments set down at random sites or as in like cases' products. DFT relaxed 4 of the forms that those searches gave. The times that are listed leave out those searches' runs on the potentials.", "zero_point_terms": "They are harmonic, from the vibrations of 10 atoms at and around the reacting bonds, with all the others held. DFT's are from central differences of 0.03 Å, which soften the turning of an X–H, so that a free H₂'s or HF's reads up to about 200i cm⁻¹. "}, "known_errors": ["This sort of step hasn't been checked against measurements. Where 17 saddles from the same search were set against experiments, mostly for small molecules on silicon and metals, r²SCAN+rVV10's energy from the gas was off by 0.38 eV on average (70% of their mean size), and too low in 16. These checks, and any counts of repeated searches, are from calculations in our DFT code, another code. The quickest 26 of 28 steps that were searched afresh in both codes had the same sort of outcome, though in one a search found only a part of the path. Their r²SCAN+rVV10 barriers and other energies differed by a mean 0.018 eV (under 2%), and by at most 0.05 eV but for two reaction energies (0.13 and 0.28 eV), whose searches probably found different products. The other 2 weren't compared.", "In a random 44 steps with a whole barrier, a harder search from another seed moved that by a mean 0.04 eV (3%), and lowered no highest saddle by over 0.05 eV, but in two it found only a barrier 0.3 or 0.5 eV (5 or 48%) higher. Of eight with a partial or stray path, it lowered one by 1.05 eV (75% of those barriers' mean). Of 11 with no barrier, it gave a saddle in one. ", "Energies are electronic ones, extrapolated to no smearing, with no zero-point, thermal or entropy terms and no spin–orbit coupling. They hold for this slab and coverage, and the slab's size wasn't varied for this case.", "The usual search tries only some starts, at nearby pairs of sites, so for a dissociation it can miss a much easier route, such as an attack from another side or by a farther atom."], "doubts": ["This is one patch of 1.1 nm² of one glass, whose sites differ from each other and from other patches'."], "reacting_bonds": {"mechanism_searched": "One C–F bond parts. The halves were drawn towards open atoms of the surface, but are free to end anywhere, or to part further.", "site_and_mechanism": "with F drawn to Al and C to O", "bonds_to_break": ["F101–C100"], "pairs_that_the_search_drew_together": ["Al88–F101", "O71–C100"]}, "outcome": "One saddle was found on the path. The lowest product found with no other bond of the gas parted is CF₃ (on 1 O) + F (on 1 Al).", "values": [{"quantity": "barrier", "definition": "The energy of the saddle less that of the path's start.", "eV": {"r²SCAN+rVV10": 1.44, "HSE06-D3(BJ)": 1.78, "rev-vdW-DF2": 1.31, "RPBE": 1.46}, "agreement": "The slab's 3 methods with dispersion span 0.47 eV, or 33% of r²SCAN+rVV10's value.", "zero_point_term_to_add_eV": {"r²SCAN+rVV10": -0.03}}, {"quantity": "saddle's energy from the gas", "definition": "The energy of the saddle less that of the reactants apart. It's negative where the saddle lies below the gas's level.", "eV": {"r²SCAN+rVV10": 1.11, "HSE06-D3(BJ)": 1.57, "rev-vdW-DF2": 1.09, "RPBE": 1.57}, "agreement": "The slab's 3 methods with dispersion agree on the sign, and span 0.48 eV, or 43% of r²SCAN+rVV10's value. RPBE, without dispersion, has the same sign as r²SCAN+rVV10.", "zero_point_term_to_add_eV": {"r²SCAN+rVV10": -0.01}}, {"quantity": "reverse barrier", "definition": "The energy of the saddle less that of the path's end.", "eV": {"r²SCAN+rVV10": 3.62, "HSE06-D3(BJ)": 3.88, "rev-vdW-DF2": 3.37, "RPBE": 3.26}, "agreement": "The slab's 3 methods with dispersion span 0.51 eV, or 14% of r²SCAN+rVV10's value.", "zero_point_term_to_add_eV": {"r²SCAN+rVV10": -0.03}}, {"quantity": "largest rise", "definition": "Each method's own largest rise from one state to a later one, between the reactants and the products, among the states that it calculated. In r²SCAN+rVV10 it's from the path's start to the saddle.", "eV": {"r²SCAN+rVV10": 1.44, "HSE06-D3(BJ)": 1.78, "rev-vdW-DF2": 1.31, "RPBE": 1.57}, "agreement": "The slab's 3 methods with dispersion span 0.47 eV, or 33% of r²SCAN+rVV10's value.", "zero_point_term_to_add_eV": {"r²SCAN+rVV10": -0.03}}, {"quantity": "adsorption energy", "definition": "The energy of the path's start less that of the reactants apart. It's negative where the gas binds, before it reacts. Only places near the reacting sites were searched.", "eV": {"r²SCAN+rVV10": -0.33, "HSE06-D3(BJ)": -0.21, "rev-vdW-DF2": -0.22, "RPBE": 0.11}, "agreement": "The slab's 3 methods with dispersion agree on the sign, and span 0.12 eV, or 36% of r²SCAN+rVV10's value. RPBE, without dispersion, has the opposite sign to r²SCAN+rVV10.", "zero_point_term_to_add_eV": {"r²SCAN+rVV10": 0.02}}, {"quantity": "reaction energy", "definition": "The energy of the path's end less that of the reactants apart. It's negative where the step releases energy. The product is the minimum in which this path ends, and may not be the lowest.", "eV": {"r²SCAN+rVV10": -2.51, "HSE06-D3(BJ)": -2.32, "rev-vdW-DF2": -2.29, "RPBE": -1.69}, "agreement": "The slab's 3 methods with dispersion agree on the sign, and span 0.22 eV, or 9% of r²SCAN+rVV10's value. RPBE, without dispersion, has the same sign as r²SCAN+rVV10.", "zero_point_term_to_add_eV": {"r²SCAN+rVV10": 0.02}}, {"quantity": "reaction energy to the lowest product found", "definition": "The energy of the same bond's splitting, to the lowest product of a separate search over sites and conformers, which a learned potential proposed and DFT relaxed. No path to that product was calculated. This case's series take this value. In it C100 is bonded to F102, F103, O71 and F104; F101 is bonded to Al75. The lowest product also has O50–Al88 and O56–Al88 formed, and O67–Al75 parted, which its energy includes.", "eV": {"r²SCAN+rVV10": -2.81, "HSE06-D3(BJ)": -2.65, "rev-vdW-DF2": -2.71, "RPBE": -1.99}, "agreement": "The slab's 3 methods with dispersion agree on the sign, and span 0.16 eV, or 6% of r²SCAN+rVV10's value. RPBE, without dispersion, has the same sign as r²SCAN+rVV10."}], "rate_constants": {"about": "log₁₀ of rates in s⁻¹ over one saddle at one site, by harmonic transition-state theory. Each takes its method's energies, and r²SCAN+rVV10's quantum vibrations of the atoms that the zero-point terms cover, with those under 50 cm⁻¹ raised to that. The spread is that of the methods with dispersion. It isn't the whole error, since tunnelling, other paths, anharmonic motion and the other atoms' entropy are left out. None is given where a barrier is too low for the theory, or from a molecule that the method binds by under 3kT. They haven't been checked against measurements, and aren't rates of growth or etching.", "tables": [{"of": "From the gas over the saddle. It's for a free site and an ideal gas at 1 Torr, and holds while adsorbed molecules mostly desorb again. None is given where they would mostly fill the site.", "rates": [{"celsius": 25, "log10_per_second": {"r²SCAN+rVV10": -17.4, "HSE06-D3(BJ)": -25.1, "rev-vdW-DF2": -17.0, "RPBE": -25.1}, "spread_in_decades": 8.1}, {"celsius": 250, "log10_per_second": {"r²SCAN+rVV10": -9.1, "HSE06-D3(BJ)": -13.4, "rev-vdW-DF2": -8.8, "RPBE": -13.4}, "spread_in_decades": 4.6}, {"celsius": 600, "log10_per_second": {"r²SCAN+rVV10": -4.4, "HSE06-D3(BJ)": -7.0, "rev-vdW-DF2": -4.2, "RPBE": -7.0}, "spread_in_decades": 2.8}]}, {"of": "From the path's start over the saddle. The molecule can desorb instead, so this doesn't rank gases by how readily they react.", "rates": [{"celsius": 25, "log10_per_second": {"r²SCAN+rVV10": -11.9, "HSE06-D3(BJ)": -17.6, "rev-vdW-DF2": -9.6, "RPBE": null}, "spread_in_decades": 8.0}, {"celsius": 250, "log10_per_second": {"r²SCAN+rVV10": -1.6, "HSE06-D3(BJ)": -4.8, "rev-vdW-DF2": -0.3, "RPBE": null}, "spread_in_decades": 4.5}, {"celsius": 600, "log10_per_second": {"r²SCAN+rVV10": 3.9, "HSE06-D3(BJ)": null, "rev-vdW-DF2": null, "RPBE": null}}]}, {"of": "Backwards from the path's end over the saddle.", "rates": [{"celsius": 25, "log10_per_second": {"r²SCAN+rVV10": -48.0, "HSE06-D3(BJ)": -52.4, "rev-vdW-DF2": -43.8, "RPBE": -41.9}, "spread_in_decades": 8.6}, {"celsius": 250, "log10_per_second": {"r²SCAN+rVV10": -21.8, "HSE06-D3(BJ)": -24.3, "rev-vdW-DF2": -19.4, "RPBE": -18.3}, "spread_in_decades": 4.9}, {"celsius": 600, "log10_per_second": {"r²SCAN+rVV10": -7.8, "HSE06-D3(BJ)": -9.4, "rev-vdW-DF2": -6.4, "RPBE": -5.8}, "spread_in_decades": 3.0}]}]}, "states": {"about": "All of these are r²SCAN+rVV10's, unless a key names another method. An atom's number is its place in the cell, and a bonded neighbour is any atom within about 1.3 times the sum of the covalent radii, which at a saddle can be a mere contact. Energies count from the surface before the step, with any arriving gas far away. An imaginary wavenumber is from DFT's curvature along a direction that the optimiser's model gave, so its size is roughly a lower limit. Stiff vibrations are the harmonic ones above 1300 cm⁻¹, of the atoms around the reacting bonds alone. A slab's gap and edges are those of the whole thin slab at its k-points, surface states and underside included, so they aren't the material's own. Where a molecule has no bound empty level, its LUMO is a state of its box. The dipole is the whole cell's, and is positive where its positive end is on top. Bader's charges are from VASP's smooth valence density, in basins that critic2 found, and in tests lay up to 0.23 e from those of our DFT code (about 6% of Si's, and 10% of H's). ", "in_order": [{"state": "the surface before the step", "is": "a minimum", "bonded_neighbours_Å": {"O71": "Al88 1.67, Al89 1.77", "Al88": "O71 1.67, O82 1.68, O61 1.76"}, "bader_charges_e": {"O71": -1.61, "Al88": 2.44}, "gap_eV": {"r²SCAN+rVV10": 4.3, "HSE06-D3(BJ)": 5.36}, "band_edges_from_the_vacuum_eV": {"r²SCAN+rVV10": {"highest_filled": -7.2, "lowest_empty": -2.9}, "HSE06-D3(BJ)": {"highest_filled": -8.05, "lowest_empty": -2.69}}, "dipole_e_Å": -0.66}, {"state": "the arriving gas", "is": "a molecule of CF₄", "lengths_Å": {"F101–C100": 1.32}, "bonded_neighbours_Å": {"C100": "F103 1.32, F104 1.32, F101 1.32, F102 1.32", "F101": "C100 1.32"}, "bader_charges_e": {"C100": 2.64, "F101": -0.66}, "homo_lumo_gap_eV": {"r²SCAN+rVV10": 10.78, "HSE06-D3(BJ)": 11.86}}, {"state": "the path's start", "is": "a minimum", "energy_eV": -0.33, "lengths_Å": {"F101–C100": 1.39, "Al88–F101": 2.14, "O71–C100": 3.27}, "stiff_vibrations_per_cm": [1314], "bonded_neighbours_Å": {"O71": "Al88 1.68, Al89 1.77", "Al88": "O71 1.68, O82 1.68, O61 1.77, F101 2.14", "C100": "F102 1.31, F104 1.31, F103 1.31, F101 1.39", "F101": "C100 1.39, Al88 2.14"}, "bader_charges_e": {"O71": -1.61, "Al88": 2.47, "C100": 2.63, "F101": -0.69, "sum over the atoms from the gas": -0.02}, "gap_eV": {"r²SCAN+rVV10": 4.31, "HSE06-D3(BJ)": 5.39}, "dipole_e_Å": -0.29}, {"state": "the saddle", "is": "a saddle", "energy_eV": 1.11, "lengths_Å": {"F101–C100": 1.95, "Al88–F101": 1.76, "O71–C100": 2.23}, "imaginary_wavenumber_per_cm": 295, "stiff_vibrations_per_cm": [1399], "bonded_neighbours_Å": {"O71": "Al88 1.73, Al89 1.81", "Al88": "O82 1.70, O71 1.73, O61 1.79, F101 1.76", "C100": "F104 1.28, F102 1.30, F103 1.30", "F101": "Al88 1.76"}, "bader_charges_e": {"O71": -1.45, "Al88": 2.49, "C100": 2.42, "F101": -0.72, "sum over the atoms from the gas": -0.21}, "gap_eV": {"r²SCAN+rVV10": 2.07, "HSE06-D3(BJ)": 3.23}, "dipole_e_Å": -0.18}, {"state": "the path's end", "is": "a minimum", "energy_eV": -2.51, "lengths_Å": {"F101–C100": 3.23, "Al88–F101": 1.65, "O71–C100": 1.33}, "stiff_vibrations_per_cm": [1305], "bonded_neighbours_Å": {"O71": "C100 1.33, Al88 1.85, Al89 2.08", "Al88": "F101 1.65, O82 1.70, O61 1.78, O71 1.85", "C100": "F103 1.32, F104 1.33, F102 1.41, O71 1.33", "F101": "Al88 1.65"}, "bader_charges_e": {"O71": -1.41, "Al88": 2.49, "C100": 2.52, "F101": -0.85, "sum over the atoms from the gas": -0.32}, "gap_eV": {"r²SCAN+rVV10": 4.44, "HSE06-D3(BJ)": 5.51}, "dipole_e_Å": -0.82, "other_bonds_since_the_reactants": "Al89–F102 formed"}]}, "structures": {"about": "Positions in Å of the reacting groups and the atoms that hold them, with the vacuum along +z. The minima and saddles are r²SCAN+rVV10's. The slab is periodic in its plane, so two bonded atoms may be printed a cell apart.", "the path's start": "O61 11.07 5.58 14.81; O71 8.77 6.78 16.12; O82 11.52 8.16 15.50; Al88 10.39 6.94 15.72; Al89 7.72 5.74 15.14; C100 10.54 5.59 18.60; F101 11.18 6.32 17.62; F102 10.01 4.53 18.05; F103 11.46 5.25 19.47; F104 9.63 6.35 19.15", "the saddle": "O61 11.07 5.56 14.84; O71 8.75 6.77 16.11; O82 11.48 8.15 15.42; Al88 10.47 6.87 15.89; Al89 7.70 5.71 15.10; C100 8.89 6.29 18.29; F101 10.70 6.44 17.58; F102 7.93 5.47 17.97; F103 9.49 5.78 19.32; F104 8.57 7.52 18.48", "the path's end": "O61 11.08 5.57 14.84; O71 8.88 6.83 16.18; O82 11.44 8.18 15.32; Al88 10.73 6.82 16.05; Al89 7.62 5.61 15.06; C100 8.15 6.97 17.29; F101 11.31 6.36 17.52; F102 7.15 5.99 17.20; F103 8.79 6.76 18.42; F104 7.53 8.14 17.37"}, "run_times": ["search for the step's paths with the learned potential PET-MAD and D3(BJ) (104 atoms): 1,922 s on 16 vCPUs (AMD EPYC).", "starts for a second search with the learned potential PET-MAD and D3(BJ) (104 atoms): 467 s on 8 vCPUs (AMD EPYC).", "searches for saddles and their ends with a learned potential, and not DFT (104 atoms): 59 s on one shared H100.", "r²SCAN+rVV10 relaxation in VASP, with the learned potential PET-MAD choosing the steps, 8 runs (99 to 104 atoms): 191 to 736 s each on 32 vCPUs (AMD EPYC, Intel Xeon).", "r²SCAN+rVV10 single point in VASP, after a rough start in RPBE, 11 runs (99 to 104 atoms): 181 to 444 s each on 32 vCPUs (AMD EPYC, Intel Xeon).", "r²SCAN+rVV10 relaxation of a molecule in VASP, with the learned potential PET-MAD choosing the steps (5 atoms): 335 s on 8 vCPUs (AMD EPYC).", "r²SCAN+rVV10 single point of a molecule in VASP, after a rough start in RPBE (5 atoms): 136 s on 8 vCPUs (AMD EPYC).", "r²SCAN+rVV10 search for saddles and their ends in VASP, with the learned potential PET-MAD choosing the steps (104 atoms): 2,442 s on 32 vCPUs (Intel Xeon).", "rev-vdW-DF2 single point in VASP, after a rough start in RPBE, 5 runs (99 to 104 atoms): 101 to 307 s each on 16 vCPUs (AMD EPYC, Intel Xeon).", "RPBE single point in VASP, after a rough start in RPBE, 5 runs (99 to 104 atoms): 93 to 214 s each on 16 vCPUs (AMD EPYC, Intel Xeon).", "HSE06-D3(BJ) single point in VASP, after a rough start in RPBE, 5 runs (99 to 104 atoms): 285 to 5,141 s each on 32 vCPUs (AMD EPYC, Intel Xeon).", "rev-vdW-DF2 single point of a molecule in VASP, after a rough start in RPBE (5 atoms): 41 s on 8 vCPUs (AMD EPYC).", "RPBE single point of a molecule in VASP, after a rough start in RPBE (5 atoms): 19 s on 8 vCPUs (AMD EPYC).", "HSE06-D3(BJ) single point of a molecule in VASP, after a rough start in RPBE (5 atoms): 29 s on 8 vCPUs (AMD EPYC).", "r²SCAN+rVV10 force constants by finite differences in VASP, 4 runs (99 to 104 atoms): 1,477 to 3,769 s each on 32 vCPUs (AMD EPYC, Intel Xeon).", "r²SCAN+rVV10 force constants by finite differences in VASP (5 atoms): 697 s on 8 vCPUs (AMD EPYC)."]}